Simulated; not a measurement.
{"formula": "YSi2", "space_group": "I4_1/amd", "property": "dilute substitutional solute", "of": {"solute": "P"}, "method": {"name": "r²SCAN supercell, relaxed in a fixed cell and corrected for its strain", "program": "dft", "known_error": "In pure non-magnetic metals, plain r²SCAN missed 22 measured heats of solution by 0.13 eV on average and up to 0.5, 32 changes of volume by 0.6 Å³ and up to 3.8, with transition metals' the worst, and 18 bindings with a vacancy by 0.07 eV and up to 0.2, and all three heats at saturation were 0.3 to 0.7 eV too high; no compound was checked."}, "notes": ["One atom of P took the place of one of Si or Y in a supercell of 54 atoms that repeats every 11.1 Å, and the atoms were relaxed in the fixed cell. Each of two unlike sites was calculated.", "No site between the atoms was calculated. Each relaxation kept its starting symmetry, so a lower form with less would have been missed. Zero-point motion and the entropy of vibrations are left out.", "Only the kinds of vacancy beside the solute were calculated, and the host's commonest may be another."], "caution": "The crystal's structure or ground state is in some doubt; see the notes after the results.", "structure": {"origin_choice": 2, "cell": {"a": 4.01, "c": 14.324}, "sites": [["Y", "4a", 0, 0.75, 0.125], ["Si", "8e", 0, 0.25, 0.2922]], "relaxed_in": "r²SCAN", "starting_structure": "a calculated one from the Materials Project"}, "values": {"replaces": "Si", "heat_of_solution_from_its_element_eV": -0.24, "chemical_potential_of_the_replaced_atom_for_that_heat_from_its_element_eV": 0.0, "heat_of_solution_at_saturation_eV": 1.57, "change_of_volume_Å3_per_solute_atom": 0.5, "strongest_binding_with_a_neighbouring_vacancy_eV": 0.31, "that_vacancy_is_of": "Si"}, "ground_state": {"method": "r²SCAN", "program": "dft", "energy_above_hull_meV_per_atom": 78, "magnetic_order": "none"}, "notes_on_the_results": {"notes": ["Its heat of solution on Si is −0.24 eV, counted from black P (space group Cmce; measured enthalpies usually start from red P or else from white P, which lies higher), so dissolving it gives off heat. That is for the growth of the host that favours the solute most, with a chemical potential, counted from the element at 0 K, of 0.00 eV for Si, in equilibrium with solid Y₃Si₅ from our own calculations. It would be 3.16 eV on Y, in the growth that favours each. At saturation the heat on Si is 1.57 eV, with chemical potentials, counted from the elements at 0 K, of −1.81 eV for P and 0.00 eV for Si, in equilibrium with elemental Si and solid YP from the Materials Project. The higher that is, the less dissolves. The host lies 78 meV per atom above its competing phases, which set the chemical potentials. Its own atoms' are on average that much higher, and one element's may be several times that, which would shift the heats.", "Relaxing moves the nearest atoms: 3 Si by 0.05 Å outwards on average. By the cell's stress and the host's bulk modulus, each atom of P would swell the crystal by 0.5 Å³, or 3% of a mean atom's volume. No moment was put on the solute.", "Its binding energy with a vacancy of Si at 2.34 Å is 0.31 eV, so they attract. There the P, which is on Si, moves 0.18 Å towards the empty site. With other neighbours it is 0.22 eV for Si at 2.37 Å. Each is counted from the solute and the vacancy in cells of their own, with every cell corrected for its strain.", "The remaining notes are on the crystal's structure and ground state.", "Learned potentials relaxed some other structures of this formula and put them higher, and DFT didn't calculate them, so one may still be lower."]}, "run_times": {"this_property": ["Choice of a supercell: 2 s on 16 vCPUs (Intel Xeon).", "r²SCAN single point, 3 runs (6 atoms, 1,152 k-points): 6 to 14 s each on 4 vCPUs, summing to 32 s.", "r²SCAN single point, 5 runs (128 k-points): from 70 s (53 atoms) to 2.4 min (54 atoms) on 16 vCPUs, summing to 7.6 min.", "r²SCAN relaxation in a fixed cell, 10 runs (16 k-points): from 19 s (54 atoms, 5 steps) to 48 s (53 atoms, 7 steps) on 16 vCPUs (AMD EPYC), summing to 4.8 min.", "Together these used 3.4 vCPU-hours.", "Its runs, timed or not, include those on the perfect crystal, but not any shared ones behind its elements' energies and its competing phases."]}}